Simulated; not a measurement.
{"formula": "LaPdAg2In4", "space_group": "R-3m", "property": "Bader charges", "method": {"name": "r²SCAN, with Bader's analysis of the density", "program": "our DFT code", "known_error": "In our tests on over 100 crystals, our DFT code's and VASP's mean charges of an element differed by 0.01 e in the median, and by about 0.3 e at most, in perchlorates, where our DFT code's match a calculation with all the electrons."}, "notes": ["Sites are numbered by element in the order of the structure's list, and are given only where an element's atoms differ by 0.05 e or more.", "A Bader charge is not an oxidation state: in a salt it's usually smaller, and in an alloy it also counts how the atoms share the space.", "Our own script averages the atoms' charges, and gives any maximum of the density on a bond between two like atoms of a non-metal or metalloid to those atoms.", "Electrons between the atoms, as in an electride, count as an atom's unless the density has a maximum there."], "structure": {"cell": {"a": 4.675, "c": 28.526}, "sites": [["La", "3a", 0, 0, 0], ["Pd", "3b", 0, 0, 0.5], ["Ag", "6c", 0, 0, 0.2413], ["In", "6c", 0, 0, 0.1321], ["In", "6c", 0, 0, 0.4002]], "relaxed_in": "r²SCAN", "starting_structure": "a calculated one from the Alexandria database"}, "values": {"mean_charges_e": {"La": 1.42, "Pd": -0.71, "Ag": -0.48, "In": 0.06}, "charges_of_unlike_sites_e": {"In1": 0.34, "In2": -0.22}, "mean_basin_volumes_Å3": {"La": 25.4, "Pd": 20.2, "Ag": 22.0, "In": 22.6}}, "ground_state": {"method": "r²SCAN", "program": "our DFT code", "energy_above_hull_meV_per_atom": 101, "magnetic_order": "none"}, "run_times": {"this_property": ["Our DFT code, r²SCAN single point with Bader charges (8 atoms, 578 k-points): 32 s on 4 vCPUs (Intel Xeon)."]}}